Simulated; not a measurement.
{"formula": "HfSiO4", "space_group": "I4_1/amd", "property": "point defect", "of": {"defect": "Co on Hf's site"}, "method": {"name": "HSE06 supercell at one k-point, with the atoms held where r²SCAN left them after a search in PBEsol, and corrected for its size", "program": "VASP 6.6.1, with our DFT code for the band gap and the permittivities, and pydefect 0.10.1 for the correction", "known_error": "Twelve levels of V to Ni in five semiconductors, none an oxide or halide, lay 0.2 eV too near the valence band on average and up to 0.75."}, "notes": ["Charges from +3 to −3 were calculated, in a supercell of 96 atoms whose images lie 11.1 Å apart. There, at one k-point, VASP relaxed 35 defect structures with PBEsol, and then, with r²SCAN, the best at each charge that the defect held. A relaxation stops, often at its first step in the second functional, once it is predicted to gain under 4 meV more in the first or 8 meV in the second, and that gain is counted. One that runs out of steps may have up to 50 meV left. The size correction (after Kumagai and Oba) uses a static permittivity of 11.6.", "VASP then ran HSE06 on seven of the defect's structures and on the perfect cell, with the atoms held. Those are the states that were stable in r²SCAN or might become so, and the hybrid hasn't tested any other charge. The valence-band top is the perfect cell's highest level, moved by r²SCAN's step from its k-point to the true top, and the gap of 7.2 eV is HSE06's by our DFT code. These values leave out spin–orbit coupling, which hardly changes the ground state's gap.", "The remaining notes are on the crystal's structure and ground state.", "The gap in r²SCAN is typically 20 to 30% too narrow, by our tests."], "caution": "Some of these results are doubtful; see the notes after them.", "values": {"stable_charges": null, "transition_levels": null}, "structure": {"origin_choice": 2, "cell": {"a": 6.582, "c": 5.971}, "sites": [["Hf", "4a", 0, 0.75, 0.125], ["Si", "4b", 0, 0.25, 0.375], ["O", "16h", 0, 0.0654, 0.1949]], "relaxed_in": "r²SCAN", "starting_structure": "a measured one from the Crystallography Open Database"}, "ground_state": {"method": "r²SCAN", "program": "our DFT code", "energy_above_hull_meV_per_atom": 0, "magnetic_order": "none"}, "notes_on_the_results": {"notes": ["Its levels in HSE06 aren't settled, since not every run finished soundly.", "Counting from the valence-band top, the study from r²SCAN's energies, in the same gap, has (+3/+2) at 0.13 eV; (+2/0) at 0.22 eV; (0/−1) at 1.45 eV; (−1/−2) at 2.93 eV; (−2/−3) at 6.48 eV.", "These further numbers aren't settled. By HSE06's own states, at +2, 0, −1, −2 and −3, (+2/0) lies 0.32 eV above the valence-band top, (0/−1) lies 0.54 eV above the valence-band top, (−1/−2) lies 2.28 eV above the valence-band top and (−2/−3) lies 0.24 eV below the conduction-band bottom."]}, "run_times": {"this_property": ["Our DFT code, r²SCAN single point (12 atoms, 4×4×4 k-mesh): 5 s on 4 vCPUs (AMD EPYC).", "Our DFT code, HSE06 single point with band energies (12 atoms, 45 k-points, bands at 4 k-points): 83 s on 16 vCPUs (Intel Xeon).", "Our DFT code, r²SCAN single point with band energies (12 atoms, 192 k-points, bands at 4 k-points): 13 s on 4 vCPUs (Intel Xeon).", "Our DFT code, r²SCAN DFPT Γ-point phonons, permittivity and Born charges with their ground state (12 atoms, 4×4×4 k-mesh): 2.5 min on 16 vCPUs (AMD EPYC).", "pydefect, finite-size charge corrections, 42 runs: 2 to 3 s each on 4 vCPUs, summing to 1.7 min.", "Its runs, timed or not, include those on the perfect crystal, and the semilocal search for the defect's structures."]}}